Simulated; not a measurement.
{"formula": "Nb2Cu3Al", "space_group": "P6_3/mmc", "property": "magnetic moments under pressure", "method": {"name": "r²SCAN, from cells of slightly less and more volume with the shape and atoms relaxed, at 0 K", "program": "dft", "known_error": "In our tests of r²SCAN on three strongly magnetic metals, the net moment's fall with pressure was within 12% of the measured one in two of them, but three times too small in YFe₂, and in 29 crystals whose d ln m/d ln V was 1 or more, another meta-GGA found no magnetic order in half, and typically differed by a factor of two in the rest."}, "notes": ["The remaining notes are on the crystal's structure and ground state.", "r²SCAN can give a metal moments that are too large, or that the real one lacks, and can choose the wrong order."], "values": {"log_moment_slope_with_log_volume": 0.2, "hydrostatic_bulk_modulus_GPa": 174}, "structure": {"cell": {"a": 4.955, "c": 7.933}, "sites": [["Nb", "4f", "1/3", "2/3", 0.0639], ["Cu", "6h", 0.8287, 0.6574, 0.25], ["Al", "2a", 0, 0, 0]], "relaxed_in": "r²SCAN", "starting_structure": "a guess, made by putting other elements into another crystal's structure, and relaxing or resizing it with learned potentials"}, "ground_state": {"method": "r²SCAN", "program": "dft", "energy_above_hull_meV_per_atom": 40, "magnetic_order": "ferromagnetic"}, "notes_on_the_results": {"notes": ["With 2% less and more volume (steps of 0.02 in ln V), and the shape and atoms relaxed, in the same magnetic order, the pressure changes by +3.64 and −3.34 GPa, which is a bulk modulus of 174 GPa. Each 1% of volume changes a by 0.34% and c by 0.32%.", "The integral of the spin density's size, which is 0.31 μB per atom, changes by −0.35% when squeezed and by +0.44% when stretched, so d ln m/d ln V is 0.20. The net moment changes by 0.000 and +0.001 μB per formula unit."]}, "run_times": {"this_property": ["r²SCAN relaxation in a fixed cell, 5 runs (12 atoms, 700 k-points, spin-polarised): from 31 s to 39 s (both of those: 3 steps) on 16 vCPUs (Intel Xeon), summing to 3.0 min."]}}